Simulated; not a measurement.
{"formula": "ZnIn6Ga", "space_group": "Amm2", "property": "Bader charges", "method": {"name": "r²SCAN, with Bader's analysis of the density", "program": "our DFT code", "known_error": "In our tests on over 100 crystals, our DFT code's and VASP's mean charges of an element differed by 0.01 e in the median, and by about 0.3 e at most, in perchlorates, where our DFT code's match a calculation with all the electrons."}, "notes": ["A Bader charge is not an oxidation state: in a salt it's usually smaller, and in an alloy it also counts how the atoms share the space.", "Our own script averages the atoms' charges, and gives any maximum of the density on a bond between two like atoms of a non-metal or metalloid to those atoms.", "Electrons between the atoms, as in an electride, count as an atom's unless the density has a maximum there."], "structure": {"cell": {"a": 4.239, "b": 10.209, "c": 8.869}, "sites": [["Zn", "2a", 0, 0, 0], ["In", "2a", 0, 0, 0.4704], ["In", "2b", 0.5, 0, 0.7385], ["In", "4d", 0, 0.2393, 0.2327], ["In", "4e", 0.5, 0.228, 0.9826], ["Ga", "2b", 0.5, 0, 0.2132]], "relaxed_in": "r²SCAN", "starting_structure": "a calculated one from the Alexandria database"}, "values": {"mean_charges_e": {"Zn": -0.06, "In": 0.04, "Ga": -0.15}, "mean_basin_volumes_Å3": {"Zn": 19.3, "In": 25.2, "Ga": 21.7}}, "ground_state": {"method": "r²SCAN", "program": "our DFT code", "energy_above_hull_meV_per_atom": 95, "magnetic_order": "none"}, "run_times": {"this_property": ["Our DFT code, r²SCAN single point with Bader charges (8 atoms, 480 k-points): 48 s on 4 vCPUs (AMD EPYC)."]}}